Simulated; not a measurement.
{"series": "interstitial H in a stack of Al₂O₃ on Si(001), by its depth at interface 2, the lower (001) face of Si under Al₂O₃", "what_changes": "its depth, and with it the local bonds and strain, and the potential of any built-in field, which in a glass is an accident of this small cell", "about": "These values are gathered from the members' own records, and the series may have further members that aren't given here. A pair of members is compared in the methods that have both. The methods disagree on it if two put it in opposite orders, each by more than any stated margin, and it's otherwise too close to tell if one is within that margin. Signs are counted likewise. A percentage is null where the mean size is within the margin. Agreement between methods doesn't show that they're right.", "quantities": [{"quantity": "the formation energy of charge +1, in eV, with atoms exchanged with their elements and the Fermi level at the valence edge of Si"}, {"quantity": "the level +1/−1, in eV over the valence edge of Si", "methods_and_checks": ["Plane-wave PAW DFT, with waves that fade out about a cutoff of 510 eV and end at 561, the one k-point (¼, ¼, ¼) and 0.01 eV of Gaussian smearing. The meta-GGA r²SCAN and the screened hybrid HSE06 each relaxed all the atoms, at a fixed lattice. Each cell is a periodic stack of 200 to 350 atoms or so, and a charge's images are corrected for in a model of layered dielectrics. Each charge has the lowest form that a search found near that site with the charge kept at the defect. Where a level lies outside the stack's gap, one of its charges is only metastable, and may lie several eV over a form that gives its carrier to the bands. A layer's band edges are calculated apart, in the same functional on a k-mesh, and lined up by the potential at its inner atoms. They are the bulk material's, and lack a thin layer's confinement, though a monolayer's are those of the lone sheet. A crystal's have r²SCAN's shift from spin–orbit coupling, which nothing else has, and a glass's lie in the tails of its bands. Against 10 measured levels of dangling bonds at Si and SiC under SiO₂, HSE06 was 0.58 eV off on average (28% of the gap). That failed our check, as it did no better between like cases than predicting no change. On Si its +1/0 levels were on average 0.31 eV too low (28%), and its 0/−1 levels 0.13 eV too high (12%). On SiC those of a C adatom over a second-layer C, which may not be the measured centre, were 2.01 eV too high (62%). Against 46 measured levels of main-group defects in bulk crystals, placed in the middle of such stacks' channels, HSE06 gave a value for 43, and was 0.13 eV off on average (7% of the gap). That missed our marks, but beat predicting no change between like cases. Against 24 measured levels of transition metals placed likewise, HSE06 was 0.18 eV off on average (13% of the gap). That passed our check. Against 9 measured levels in insulators, which are less surely assigned, HSE06 gave a value for 7, and was 0.54 eV off on average (8% of the insulator's calculated gap), mostly too low. That missed our marks, but beat predicting no change between like cases. Against 36 measured valence offsets at insulators, HSE06 was 0.73 eV off on average (36% of their size), mostly too low. That missed our marks, but beat predicting no change between like cases. HSE06's isotropic hyperfine couplings were a median of 22% from 9 measured ones. That missed our marks, but beat predicting no change between like cases. On Al₂O₃ on Si(001): The disorder of so small a cell leaves a built-in field of about 0.7 V/nm in the film, in HSE06, which shifts its levels with depth."], "members": [{"member": "in charge +1, 6.4 Å into the amorphous Al₂O₃ from interface 2, the lower (001) face of Si under Al₂O₃; in charge −1, 5.6 Å into the amorphous Al₂O₃ from interface 2, the lower (001) face of Si under Al₂O₃ (started beside O198)", "HISS": 1.14, "TASK": 0.59, "r²SCAN": 0.64}, {"member": "in charge +1, 1.4 Å into the amorphous Al₂O₃ from interface 2, the lower (001) face of Si under Al₂O₃; in charge −1, 0.4 Å into the Si from interface 2, the lower (001) face of Si under Al₂O₃ (started beside O142)", "note": "In charge +1 the atoms ended in different forms in HSE06 and r²SCAN, so part of their difference is one of structure. A cell of twice the area moves HSE06's energy of charge +1 by -0.28 eV, so the values aren't converged to better than that. In a cell of twice the area, charge +1 relaxed to other bonds, which is part of its change there.", "TASK": -0.03}, {"member": "in charge +1, 1.5 Å into the amorphous Al₂O₃ from interface 2, the lower (001) face of Si under Al₂O₃; in charge −1, 0.9 Å into the Si from interface 2, the lower (001) face of Si under Al₂O₃ (started beside O119)", "note": "In HSE06's charge 0 the defect's rebonding has left Si15 short of a bond, about 5 Å away and 1.8 Å into the Si from interface 2, the lower (001) face of Si under Al₂O₃. In charge 0 an unpaired electron is centred there. A carrier on such an atom counts as staying at the defect, but the place given and the model of the images don't follow it there. "}, {"member": "in charge +1, 1.0 Å into the amorphous Al₂O₃ from interface 2, the lower (001) face of Si under Al₂O₃; in charge −1, 0.8 Å into the Si from interface 2, the lower (001) face of Si under Al₂O₃ (started beside O122)", "note": "In HSE06's charge 0 one of the stack's own H atoms has left its bond (Si2–H120) to form H₂, which makes another defect. Its energy and levels include that reaction.", "HSE06": 0.29, "HISS": 0.46, "r²SCAN": -0.05}, {"member": "in charge +1, 0.8 Å into the amorphous Al₂O₃ from interface 2, the lower (001) face of Si under Al₂O₃; in charge −1, 0.9 Å into the Si from interface 2, the lower (001) face of Si under Al₂O₃ (started beside Si24)", "note": "In HSE06's charge 0 the defect's rebonding has left Si5 short of a bond, about 5 Å away and 0.5 Å into the Si from interface 2, the lower (001) face of Si under Al₂O₃. In charge 0 an unpaired electron is centred there. A carrier on such an atom counts as staying at the defect, but the place given doesn't follow it there.", "TASK": -0.07, "r²SCAN": 0.01}, {"member": "in charge +1, 0.7 Å into the amorphous Al₂O₃ from interface 2, the lower (001) face of Si under Al₂O₃; in charge −1, 0.9 Å into the Si from interface 2, the lower (001) face of Si under Al₂O₃ (started beside Si6)", "note": "In charge +1 the atoms ended in different forms in HSE06 and r²SCAN, so part of their difference is one of structure.", "HSE06": 0.66, "HISS": 0.84, "r²SCAN": 0.38}, {"member": "in charge +1, 7.8 Å into the Si from interface 2, the lower (001) face of Si under Al₂O₃; in charge −1, 7.4 Å into the Si from interface 2, the lower (001) face of Si under Al₂O₃ (started beside Si49)", "HSE06": 0.77, "HISS": 1.05, "TASK": 0.6}]}, {"quantity": "the formation energy of charge −1, in eV, with atoms exchanged with their elements and the Fermi level at the valence edge of Si"}, {"quantity": "the level +1/0, in eV over the valence edge of Si", "methods_and_checks": ["Plane-wave PAW DFT, with waves that fade out about a cutoff of 510 eV and end at 561, the one k-point (¼, ¼, ¼) and 0.01 eV of Gaussian smearing. The meta-GGA r²SCAN and the screened hybrid HSE06 each relaxed all the atoms, at a fixed lattice. Each cell is a periodic stack of 200 to 350 atoms or so, and a charge's images are corrected for in a model of layered dielectrics. Each charge has the lowest form that a search found near that site with the charge kept at the defect. Where a level lies outside the stack's gap, one of its charges is only metastable, and may lie several eV over a form that gives its carrier to the bands. A layer's band edges are calculated apart, in the same functional on a k-mesh, and lined up by the potential at its inner atoms. They are the bulk material's, and lack a thin layer's confinement, though a monolayer's are those of the lone sheet. A crystal's have r²SCAN's shift from spin–orbit coupling, which nothing else has, and a glass's lie in the tails of its bands. Against 10 measured levels of dangling bonds at Si and SiC under SiO₂, HSE06 was 0.58 eV off on average (28% of the gap). That failed our check, as it did no better between like cases than predicting no change. On Si its +1/0 levels were on average 0.31 eV too low (28%), and its 0/−1 levels 0.13 eV too high (12%). On SiC those of a C adatom over a second-layer C, which may not be the measured centre, were 2.01 eV too high (62%). Against 46 measured levels of main-group defects in bulk crystals, placed in the middle of such stacks' channels, HSE06 gave a value for 43, and was 0.13 eV off on average (7% of the gap). That missed our marks, but beat predicting no change between like cases. Against 24 measured levels of transition metals placed likewise, HSE06 was 0.18 eV off on average (13% of the gap). That passed our check. Against 9 measured levels in insulators, which are less surely assigned, HSE06 gave a value for 7, and was 0.54 eV off on average (8% of the insulator's calculated gap), mostly too low. That missed our marks, but beat predicting no change between like cases. Against 36 measured valence offsets at insulators, HSE06 was 0.73 eV off on average (36% of their size), mostly too low. That missed our marks, but beat predicting no change between like cases. HSE06's isotropic hyperfine couplings were a median of 22% from 9 measured ones. That missed our marks, but beat predicting no change between like cases. On Al₂O₃ on Si(001): The disorder of so small a cell leaves a built-in field of about 0.7 V/nm in the film, in HSE06, which shifts its levels with depth."], "members": [{"member": "in charge +1, 1.5 Å into the amorphous Al₂O₃ from interface 2, the lower (001) face of Si under Al₂O₃; in charge 0, 1.0 Å into the amorphous Al₂O₃ from interface 2, the lower (001) face of Si under Al₂O₃ (started beside O119)", "note": "In HSE06 these two charges are never the lowest together. In HSE06's charge 0 the defect's rebonding has left Si15 short of a bond, about 5 Å away and 1.8 Å into the Si from interface 2, the lower (001) face of Si under Al₂O₃. In charge 0 an unpaired electron is centred there. A carrier on such an atom counts as staying at the defect, but the place given and the model of the images don't follow it there. "}, {"member": "in charge +1, 1.0 Å into the amorphous Al₂O₃ from interface 2, the lower (001) face of Si under Al₂O₃; in charge 0, 0.8 Å into the amorphous Al₂O₃ from interface 2, the lower (001) face of Si under Al₂O₃ (started beside O122)", "note": "In HSE06 these two charges are never the lowest together. In HSE06's charge 0 one of the stack's own H atoms has left its bond (Si2–H120) to form H₂, which makes another defect. Its energy and levels include that reaction.", "HSE06": 1.29, "HISS": 1.49, "r²SCAN": 0.87}, {"member": "in charge +1, 1.4 Å into the amorphous Al₂O₃ from interface 2, the lower (001) face of Si under Al₂O₃; in charge 0, 0.2 Å into the Si from interface 2, the lower (001) face of Si under Al₂O₃ (started beside O142)", "note": "In HSE06 these two charges are never the lowest together. In charge +1 the atoms ended in different forms in HSE06 and r²SCAN, so part of their difference is one of structure. A cell of twice the area moves HSE06's energy of charge +1 by -0.28 eV, so the values aren't converged to better than that. In a cell of twice the area, charge +1 relaxed to other bonds, which is part of its change there."}, {"member": "in charge +1, 0.8 Å into the amorphous Al₂O₃ from interface 2, the lower (001) face of Si under Al₂O₃; in charge 0, 0.0 Å into the amorphous Al₂O₃ from interface 2, the lower (001) face of Si under Al₂O₃ (started beside Si24)", "note": "In HSE06 these two charges are never the lowest together. In HSE06's charge 0 the defect's rebonding has left Si5 short of a bond, about 5 Å away and 0.5 Å into the Si from interface 2, the lower (001) face of Si under Al₂O₃. In charge 0 an unpaired electron is centred there. A carrier on such an atom counts as staying at the defect, but the place given doesn't follow it there."}, {"member": "in charge +1, 0.7 Å into the amorphous Al₂O₃ from interface 2, the lower (001) face of Si under Al₂O₃; in charge 0, 0.2 Å into the Si from interface 2, the lower (001) face of Si under Al₂O₃ (started beside Si6)", "note": "In HSE06 these two charges are never the lowest together. In charge +1 the atoms ended in different forms in HSE06 and r²SCAN, so part of their difference is one of structure.", "HISS": 1.05, "TASK": 0.41, "r²SCAN": 0.56}, {"member": "in charge +1, 7.8 Å into the Si from interface 2, the lower (001) face of Si under Al₂O₃; in charge 0, 7.9 Å into the Si from interface 2, the lower (001) face of Si under Al₂O₃ (started beside Si49)", "note": "In HSE06 these two charges are never the lowest together.", "TASK": 0.6}]}, {"quantity": "the formation energy of charge 0, in eV, with atoms exchanged with their elements"}, {"quantity": "the level 0/−1, in eV over the valence edge of Si", "methods_and_checks": ["Plane-wave PAW DFT, with waves that fade out about a cutoff of 510 eV and end at 561, the one k-point (¼, ¼, ¼) and 0.01 eV of Gaussian smearing. The meta-GGA r²SCAN and the screened hybrid HSE06 each relaxed all the atoms, at a fixed lattice. Each cell is a periodic stack of 200 to 350 atoms or so, and a charge's images are corrected for in a model of layered dielectrics. Each charge has the lowest form that a search found near that site with the charge kept at the defect. Where a level lies outside the stack's gap, one of its charges is only metastable, and may lie several eV over a form that gives its carrier to the bands. A layer's band edges are calculated apart, in the same functional on a k-mesh, and lined up by the potential at its inner atoms. They are the bulk material's, and lack a thin layer's confinement, though a monolayer's are those of the lone sheet. A crystal's have r²SCAN's shift from spin–orbit coupling, which nothing else has, and a glass's lie in the tails of its bands. Against 10 measured levels of dangling bonds at Si and SiC under SiO₂, HSE06 was 0.58 eV off on average (28% of the gap). That failed our check, as it did no better between like cases than predicting no change. On Si its +1/0 levels were on average 0.31 eV too low (28%), and its 0/−1 levels 0.13 eV too high (12%). On SiC those of a C adatom over a second-layer C, which may not be the measured centre, were 2.01 eV too high (62%). Against 46 measured levels of main-group defects in bulk crystals, placed in the middle of such stacks' channels, HSE06 gave a value for 43, and was 0.13 eV off on average (7% of the gap). That missed our marks, but beat predicting no change between like cases. Against 24 measured levels of transition metals placed likewise, HSE06 was 0.18 eV off on average (13% of the gap). That passed our check. Against 9 measured levels in insulators, which are less surely assigned, HSE06 gave a value for 7, and was 0.54 eV off on average (8% of the insulator's calculated gap), mostly too low. That missed our marks, but beat predicting no change between like cases. Against 36 measured valence offsets at insulators, HSE06 was 0.73 eV off on average (36% of their size), mostly too low. That missed our marks, but beat predicting no change between like cases. HSE06's isotropic hyperfine couplings were a median of 22% from 9 measured ones. That missed our marks, but beat predicting no change between like cases. On Al₂O₃ on Si(001): The disorder of so small a cell leaves a built-in field of about 0.7 V/nm in the film, in HSE06, which shifts its levels with depth."], "members": [{"member": "in charge 0, 1.0 Å into the amorphous Al₂O₃ from interface 2, the lower (001) face of Si under Al₂O₃; in charge −1, 0.9 Å into the Si from interface 2, the lower (001) face of Si under Al₂O₃ (started beside O119)", "note": "In HSE06 these two charges are never the lowest together. In HSE06's charge 0 the defect's rebonding has left Si15 short of a bond, about 5 Å away and 1.8 Å into the Si from interface 2, the lower (001) face of Si under Al₂O₃. In charge 0 an unpaired electron is centred there. A carrier on such an atom counts as staying at the defect, but the place given and the model of the images don't follow it there. ", "HSE06": -0.36}, {"member": "in charge 0, 0.8 Å into the amorphous Al₂O₃ from interface 2, the lower (001) face of Si under Al₂O₃; in charge −1, 0.8 Å into the Si from interface 2, the lower (001) face of Si under Al₂O₃ (started beside O122)", "note": "In HSE06 these two charges are never the lowest together. In HSE06's charge 0 one of the stack's own H atoms has left its bond (Si2–H120) to form H₂, which makes another defect. Its energy and levels include that reaction.", "HSE06": -0.7, "HISS": -0.56, "TASK": -1.31, "r²SCAN": -0.97}, {"member": "in charge 0, 0.2 Å into the Si from interface 2, the lower (001) face of Si under Al₂O₃; in charge −1, 0.4 Å into the Si from interface 2, the lower (001) face of Si under Al₂O₃ (started beside O142)", "note": "In HSE06 these two charges are never the lowest together. In charge +1 the atoms ended in different forms in HSE06 and r²SCAN, so part of their difference is one of structure. A cell of twice the area moves HSE06's energy of charge +1 by -0.28 eV, so the values aren't converged to better than that. In a cell of twice the area, charge +1 relaxed to other bonds, which is part of its change there.", "TASK": -0.3}, {"member": "in charge 0, 0.0 Å into the amorphous Al₂O₃ from interface 2, the lower (001) face of Si under Al₂O₃; in charge −1, 0.9 Å into the Si from interface 2, the lower (001) face of Si under Al₂O₃ (started beside Si24)", "note": "In HSE06 these two charges are never the lowest together. In HSE06's charge 0 the defect's rebonding has left Si5 short of a bond, about 5 Å away and 0.5 Å into the Si from interface 2, the lower (001) face of Si under Al₂O₃. In charge 0 an unpaired electron is centred there. A carrier on such an atom counts as staying at the defect, but the place given doesn't follow it there.", "HSE06": -0.44, "TASK": -0.88, "r²SCAN": -0.66}, {"member": "in charge 0, 0.2 Å into the Si from interface 2, the lower (001) face of Si under Al₂O₃; in charge −1, 0.9 Å into the Si from interface 2, the lower (001) face of Si under Al₂O₃ (started beside Si6)", "note": "In HSE06 these two charges are never the lowest together. In charge +1 the atoms ended in different forms in HSE06 and r²SCAN, so part of their difference is one of structure.", "HSE06": 0.38, "HISS": 0.64, "TASK": 0.14, "r²SCAN": 0.2}, {"member": "in charge 0, 7.9 Å into the Si from interface 2, the lower (001) face of Si under Al₂O₃; in charge −1, 7.4 Å into the Si from interface 2, the lower (001) face of Si under Al₂O₃ (started beside Si49)", "note": "In HSE06 these two charges are never the lowest together.", "HSE06": 0.72, "HISS": 1.02, "TASK": 0.61, "r²SCAN": 0.56}]}]}